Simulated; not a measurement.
{"formula": "ScW2Mo3", "space_group": "P4/mmm", "property": "relaxed structure and formation energy", "method": {"name": "r²SCAN", "program": "dft", "known_error": "On alloys and other crystals with few anions or none in our tests, it missed measured formation enthalpies by 0.05 eV per atom and volumes by 1.5% on average. Its competing phases and elements may have used any of our builds. Put on one zero, their energies agreed within 0.13 meV per atom in nine of ten, but about one magnetic run in fifty ended in another state."}, "notes": ["A learned potential took the relaxation's first steps, and DFT finished it. No distortion of lower symmetry was looked for, except any that an order of spins or orbitals brings, so the crystal may be unstable against one.", "The values with spin–orbit coupling rest on a further run, with no atom moved. All the others leave it out.", "The hull is built from a list of measured and predicted phases of these elements, in the same method. Most of those were relaxed by a learned potential and then loosely by DFT, which in a few left the potential's cell as it was.", "In our tests the cohesive energies of 22 transition metals missed by 0.4 eV per atom on average, and a compound carries its elements' errors in proportion.", "The states at the Fermi level are averaged over about 0.1 eV.", "A label such as Mo1 counts that element's sites, in the structure's order.", "Our list of phases has no other structure of this formula, so none was compared."], "values": {"formation_energy_eV_per_atom": 0.076, "energy_above_hull_meV_per_atom": 81, "cohesive_energy_eV_per_atom": 6.07, "band_gap_eV": 0.0, "states_at_fermi_level_per_eV_per_atom": 0.72, "unenhanced_sommerfeld_coefficient_mJ_per_K2_per_mol_of_atoms": 1.7, "density_g_per_cm3": 11.74, "volume_Å3_per_atom": 16.52, "magnetic_order": "none", "formation_energy_with_spin_orbit_eV_per_atom": 0.084, "band_gap_with_spin_orbit_eV": 0.0, "states_at_fermi_level_with_spin_orbit_per_eV_per_atom": 0.71, "dimensions_of_bonding": 3, "is_polar": false, "nearest_neighbours_Å": {"W–Mo": 2.69, "Sc–Mo": 2.9}, "neighbours": {"Sc": "8 Mo at 2.90 Å, 4 Sc at 3.17 Å and 2 W at 3.32 Å", "W": "8 Mo (4 at 2.69 and 4 at 2.76 Å), 5 W (4 at 3.17 and 1 at 3.20 Å) and 1 Sc at 3.32 Å", "Mo1": "8 W at 2.76 Å and 6 Mo (2 at 3.08 and 4 at 3.17 Å)", "Mo2": "4 W at 2.69 Å, 4 Sc at 2.90 Å and 5 Mo (1 at 3.08 and 4 at 3.17 Å)"}, "lowest_mixture_of_other_formulas": [{"formula": "WMo", "space_group": "Pm-3m", "share_of_atoms": 0.667, "formation_energy_eV_per_atom": -0.008, "structure_is_from": "OQMD"}, {"formula": "Mo", "share_of_atoms": 0.167}, {"formula": "Sc", "share_of_atoms": 0.167}], "energy_above_that_mixture_meV_per_atom": 81}, "structure": {"cell": {"a": 3.172, "c": 9.848}, "sites": [["Sc", "1a", 0, 0, 0], ["W", "2g", 0, 0, 0.3375], ["Mo", "1d", 0.5, 0.5, 0.5], ["Mo", "2h", 0.5, 0.5, 0.1871]], "relaxed_in": "r²SCAN", "before_relaxation": {"source": "a calculated one from the Alexandria database", "space_group": "P4/mmm", "cell": {"a": 3.185, "c": 9.867}, "sites": [["Sc", "1a", 0, 0, 0], ["W", "2g", 0, 0, 0.337], ["Mo", "1d", 0.5, 0.5, 0.5], ["Mo", "2h", 0.5, 0.5, 0.1854]]}}, "notes_on_the_results": {"notes": ["The formation energy is relative to hcp Sc (ferromagnetic in r²SCAN, unlike the real metal; the moments lower that metal by about 40 meV per Sc atom), bcc W and bcc Mo.", "No lower state came from starting with parallel or opposed spins."]}, "run_times": {"relaxation_and_ground_state": ["The learned potential PET-MAD, first guess at the structure, which DFT may not use (6 atoms): 18 s on 4 vCPUs (AMD EPYC).", "r²SCAN single point, 22 runs: from 7 s (6 atoms, 100 k-points, spin-polarised) to 31 s (12 atoms, 200 k-points, spin-polarised, light settings) on 4 vCPUs (Intel Xeon), summing to 4.7 min.", "r²SCAN relaxation (6 atoms, 384 k-points, 5 steps): 14 s on 4 vCPUs (Intel Xeon).", "r²SCAN single point with band energies (6 atoms, 432 k-points, bands at 207 k-points): 12 s on 4 vCPUs (AMD EPYC).", "r²SCAN single point with density of states (6 atoms, 243 k-points, 1,944-point k-mesh for the density of states): 12 s on 4 vCPUs (AMD EPYC).", "r²SCAN+SOC single point with density of states (6 atoms, 243 k-points, 1,944-point k-mesh for the density of states): 17 s on 16 vCPUs (AMD EPYC).", "Together these used 27 vCPU-minutes."]}}